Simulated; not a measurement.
{"formula": "AgMgCo2F8", "space_group": "Amm2", "property": "dielectric response", "method": {"name": "r²SCAN+U (U = 2.3 eV on Co) finite displacements for the vibrations and the Born charges, by forces and Berry phases, and HSE06 perturbation theory for the electronic permittivity, at 0 K, in its magnetic order", "program": "dft", "known_error": "In our tests of this method on magnetic insulators in which HSE06 gave a value, most of them with a U, the electronic permittivity was typically 5% from the measured one (12 crystals, whose mean errors reached 10%), and the static one typically 7% (15, many measured at room temperature, whose mean errors reached 21%), but no tested crystal had a moment on a 4d or 5d metal."}, "notes": ["Perturbation theory here doesn't take r²SCAN with spin, so the electronic permittivity is HSE06's, on the same structure.", "The indices and the reflectance, at normal incidence, hold well below the gap and above the vibrations, and the polarisability is by Clausius and Mossotti's relation. A single permittivity is a mean over directions, and the single index and the reflectance follow from the mean electronic permittivity. The principal indices are listed lowest first, and the birefringence is their spread.", "Tensors have x along a and y in the plane of a and b, and a Born tensor is that of the atom at its site's listed position, with a row for each direction of the field. An element's sites are numbered in the structure's order.", "The listed frequencies are harmonic, at Γ and transverse, with each degenerate set given once. Stability away from Γ wasn't calculated.", "The static permittivity is for a cell that keeps its shape, so it leaves out any part from a piezoelectric strain.", "The remaining notes are on the crystal's structure and ground state.", "r²SCAN+U can choose the wrong magnetic order, or give one to a crystal that really has none.", "With a U, an order of the d orbitals can distort a crystal far more than it really does."], "caution": "Some of these results are doubtful; see the notes after them.", "values": {"static_permittivity": 7.83, "electronic_permittivity": 4.1, "ionic_permittivity": 3.73, "refractive_index": 2.02, "principal_refractive_indices": [1.578, 1.762, 2.589], "birefringence": 1.011, "reflectance_below_the_gap": 0.115, "electronic_polarisability_Å3_per_formula_unit": 17.7, "static_permittivity_tensor": [[7.52, 0, 0], [0, 10.2, 0], [0, 0, 5.8]], "electronic_permittivity_tensor": [[3.1, 0, 0], [0, 6.7, 0], [0, 0, 2.49]], "born_charges_e": [{"site": "Ag", "mean": 2.39, "tensor": [[1.39, 0, 0], [0, 3.91, 0], [0, 0, 1.88]]}, {"site": "Mg", "mean": 2.26, "tensor": [[2.72, 0, 0], [0, 2.11, 0], [0, 0, 1.93]]}, {"site": "Co", "mean": 1.99, "tensor": [[2.5, 0, -0.03], [0, 0.92, 0], [0.02, 0, 2.55]]}, {"site": "F1", "mean": -1.13, "tensor": [[-1.19, 0, 0.31], [0, -0.63, 0], [-0.12, 0, -1.58]]}, {"site": "F2", "mean": -1.13, "tensor": [[-1.13, 0, -0.32], [0, -0.66, 0], [0.15, 0, -1.6]]}, {"site": "F3", "mean": -0.77, "tensor": [[0.03, 0, 0], [0, -1.79, -0.31], [0, -0.02, -0.55]]}, {"site": "F4", "mean": -1.28, "tensor": [[-2.25, 0, 0], [0, -0.86, 0.07], [0, 0, -0.72]]}], "infrared_active_frequencies_cm-1": [60, 100, 107, 125, 130, 159, 174, 193, 204, 222, 250, 256, 263, 281, 313, 315, 338, 345, 362, 376, 380, 382, 412, 419, 423, 453, 467, 484], "permittivity_that_each_adds": [0.05, 0.13, 0.0, 0.12, 0.28, 0.04, 0.01, 0.0, 0.26, 0.48, 0.44, 0.01, 0.0, 0.16, 0.01, 0.15, 0.38, 0.0, 0.08, 0.0, 0.16, 0.08, 0.0, 0.31, 0.0, 0.38, 0.21, 0.0], "other_optical_frequencies_cm-1": [152, 165, 171, 210, 302], "highest_polar_longitudinal_frequency_cm-1": 567}, "structure": {"cell": {"a": 6.513, "b": 6.692, "c": 6.7}, "sites": [["Ag", "2a", 0, 0, 0], ["Mg", "2b", 0.5, 0, 0.0021], ["Co", "4c", 0.2604, 0, 0.5017], ["F", "4c", 0.2803, 0, 0.2069], ["F", "4c", 0.2802, 0, 0.7969], ["F", "4d", 0, 0.1843, 0.5061], ["F", "4e", 0.5, 0.201, 0.5]], "relaxed_in": "r²SCAN+U (U = 2.3 eV on Co)", "starting_structure": "a calculated one from the Alexandria database"}, "ground_state": {"method": "r²SCAN+U", "program": "dft", "energy_above_hull_meV_per_atom": 43, "magnetic_order": "antiferromagnetic"}, "notes_on_the_results": {"notes": ["Of the 3.73 that the ions add to the mean permittivity, 0.48 comes from the vibration at 222 cm⁻¹ (kinetic energy 76% F and 14% Co), 0.44 from that at 250 cm⁻¹ (76% F, 12% Mg and 11% Ag) and 0.38 from that at 453 cm⁻¹ (68% F and 23% Mg). The lowest vibration that adds 0.1 or more is at 100 cm⁻¹ (66% Ag and 18% F), and adds 0.13. The polar vibrations' mean frequency, weighted by what each adds and taken over inverse squares, is 220 cm⁻¹. That leaves out those under 100 cm⁻¹, which together add only 0.05.", "The lowest optical vibration's kinetic energy is 100% F, and the highest one's 95% F.", "The stiffness against its softest strain is too small, or too uncertain, to tell whether the structure is mechanically stable.", "Where the gap without exact exchange is narrow or closed, as it is here, HSE06's electronic permittivity can be far off.", "Whether it has a gap depends on its magnetic state, since it is a metal in at least one other that was tried.", "A comparison in PBEsol, with a U of 5 eV on Ag and 3.32 eV on Co, on the crystal relaxed again, gave no result. In PBEsol+U the least direct gap is only 0.26 eV, under our limit of 0.3 eV, below which the response to a field may not be converged. That relaxation, and any run in PBEsol with phonons or Berry phases, count in this record's times, but not in its values.", "The remaining notes are on the crystal's structure and ground state.", "The crystal's structure is within 0.1 Å of space group Cmmm.", "The crystal's relaxation began in space group Cmmm with 12 atoms in the primitive cell, and didn't keep that symmetry.", "The crystal has moments on Ag, which has no U, and in our tests on such compounds the gap in r²SCAN+U was typically a third of HSE06's."]}, "run_times": {"this_property": ["r²SCAN+U finite-difference Γ-point phonons with their ground state (24 atoms, 128 k-points, spin-polarised): 26 min on 16 vCPUs (Intel Xeon).", "r²SCAN+U single point with Berry-phase polarisation, 27 runs (24 atoms, 6×6×6 k-mesh, spin-polarised): 45 s to 4.1 min each on 16 vCPUs, summing to 65 min.", "HSE06 single point (24 atoms, 32 k-points, spin-polarised): 28 min on 16 vCPUs (Intel Xeon).", "HSE06 DFPT permittivity and Born charges with their ground state (24 atoms, 32 k-points, spin-polarised): 2.0 h on 32 vCPUs (Intel Xeon).", "PBEsol+U single point, 4 runs (24 atoms, spin-polarised): from 9 s to 28 s (both of those: 16 k-points, light settings) on 4 vCPUs (Intel Xeon), summing to 88 s.", "PBEsol+U single point (24 atoms, 128 k-points, spin-polarised): 30 s on 16 vCPUs (Intel Xeon).", "PBEsol+U search for the lowest filling of the orbitals, 2 runs (24 atoms, 16 k-points, spin-polarised, light settings): 31 s to 6.7 min each on 4 vCPUs (Intel Xeon).", "PBEsol+U relaxation, 2 runs (24 atoms, spin-polarised): 25 s (72 k-points, 7 steps) and 29 s (128 k-points, 2 steps) on 16 vCPUs (Intel Xeon).", "PBEsol+U single point with band energies, 2 runs (24 atoms, 128 k-points, spin-polarised): 31 s (bands at 18 k-points) and 57 s (bands at 95 k-points) on 16 vCPUs (Intel Xeon).", "Together these used 96 vCPU-hours."]}}